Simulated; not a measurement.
{"formula": "ZrCl3", "space_group": "P6_3/mcm", "property": "relaxed structure and ground state", "method": {"name": "MS2", "program": "VASP 6.6.1", "in_general": "The crystal is relaxed with density functional theory in VASP, a plane-wave PAW code, using MS2, a meta-GGA functional, with spin. DFT starts from a learned potential's guess (PET-MAD or PET-OMat) where that lies near the starting structure, and from the starting structure too where the guess goes far. A few collinear magnetic orders are tried wherever a moment survives, and the relaxation keeps the starting symmetry unless such an order lowers it. All this is at 0 K, for perfectly ordered crystals, without zero-point energy, spin–orbit coupling, a Hubbard U or long-range dispersion forces. VASP gives the energies, forces and stresses, and our own optimiser moves the atoms and the cell, with the stress corrected for the finite cutoff. In our tests, runs on one structure settled in states up to 0.17 eV per atom apart, and volumes were up to 8% too small.", "caveats": ["This is the usual hexagonal ZrCl₃. We have no sound measured structure of a monoclinic one."]}, "structure": {"cell": {"a": 6.753, "c": 6.045}, "sites": [["Zr", "2b", 0, 0, 0], ["Cl", "6g", 0.3034, 0, 0.25]], "relaxed_in": "MS2", "starting_structure": "a calculated one from the Materials Project", "before_relaxation": {"space_group": "P6_3/mcm", "cell": {"a": 6.536, "c": 6.049}, "sites": [["Zr", "2b", 0, 0, 0], ["Cl", "6g", 0.3141, 0, 0.25]]}}, "values": {"volume_Å3_per_atom": 29.84, "density_g_per_cm3": 2.75, "formation_energy_eV_per_atom": -1.903, "band_gap_eV": 0.31, "least_direct_gap_eV": 0.34, "magnetic_order": "antiferromagnetic", "net_spin_moment_μB_per_formula_unit": 0.0, "largest_atomic_spin_moment_μB": 0.11}, "notes_on_the_results": {"notes": ["Relaxed ZrCl₃: space group P6_3/mcm, 8 atoms in the primitive cell, 29.84 Å³ per atom, 2.75 g/cm³", "Neighbours: Zr has 6 Cl at 2.55 Å and 2 Zr at 3.02 Å [ZrCl₆ octahedron]. Cl has 2 Zr at 2.55 Å (73° apart).", "The strongest bonds, judged by their lengths, form chains, and the shortest contact between those is Cl–Cl at 4.02 Å.", "Formation energy: −1.903 eV per atom, from hcp Zr (space group P6_3/mmc) and Cl₂ molecules.", "Magnetism: antiferromagnetic, with no net moment. Spins are opposed in all of the Zr–Zr pairs at 3.02 Å. The spins form alternating (001) layers, 3.0 Å apart. The moments within atomic spheres, whose radii are about 0.4 of each atom's shortest bond and so grow with it, are Zr ±0.11 μB. Pairing the atoms along its chains wasn't tried, and may give a lower state.", "This is the lowest state found from seven collinear starts. With each relaxed and with the full k-points, this state lies 1.9 meV per Zr below the state without moments.", "Band gap (MS2): 0.31 eV, indirect, from L to M. The least direct gap is 0.34 eV, at a point near k = (0.21, 0.17, 0.5). Here k is in the reciprocal axes of the conventional cell."]}, "run_times": {"this_calculation": ["VASP, MS2 single point, 4 runs (8 atoms, light settings): from 2.9 min (768 k-points) to 12 min (432 k-points, spin-polarised) on 4 vCPUs (AMD EPYC), summing to 31 min.", "VASP, MS2 single point, 5 runs (spin-polarised, light settings): from 6.8 min (8 atoms, 800 k-points) to 31 min (16 atoms, 400 k-points) on 16 vCPUs, summing to 88 min.", "The learned potential PET-OMat, finite-difference Hessian to precondition DFT's relaxation, 3 runs (8 atoms): 10 to 13 s each on 4 vCPUs (AMD EPYC), summing to 36 s.", "VASP, MS2 relaxation, 2 runs (8 atoms): 8.9 min (1,764 k-points, 3 steps) and 14 min (1,250 k-points, 6 steps) on 16 vCPUs (AMD EPYC).", "VASP, MS2 relaxation (8 atoms, 1,250 k-points, spin-polarised, 3 steps): 9.1 min on 32 vCPUs (AMD EPYC).", "VASP, MS2 single point with band energies (8 atoms, 1,250 k-points, bands at 447 k-points, spin-polarised): 12 min on 32 vCPUs (AMD EPYC).", "Together these used 43 vCPU-hours."]}}